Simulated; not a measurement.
{"formula": "Mg2SbS", "space_group": "R-3m", "property": "Mössbauer parameters", "of": {"nucleus": "121Sb"}, "method": {"name": "r²SCAN", "program": "dft", "known_error": "In our tests its isomer shifts missed 16 measured ones by 0.5 mm/s on average, and its quadrupole couplings missed 83 measured ones of various elements, three of them Sb's, by 10% in the median."}, "notes": ["The parameters are for atoms at rest. Velocities are for the γ ray of 37.13 keV. The coupling is eQVzz, for the ground level's tabulated quadrupole moment Q of −543 mb (Stone, IAEA, INDC(NDS)-0833, 2021).", "The isomer shift is against InSb, from the density at the nucleus by a straight line that is fitted to the measured shifts of 16 sites. In our tests that line put InSb itself at +0.47 mm/s, and not at zero. How well it ranks similar crystals hasn't been tested.", "Spin–orbit coupling is left out, which can move the gradients at and beside Sb. In our tests it moved some heavy elements' by next to nothing, and Bi's in Bi₂Se₃ by over half."], "structure": {"cell": {"a": 3.742, "c": 21}, "sites": [["Mg", "6c", 0, 0, 0.2372], ["Sb", "3a", 0, 0, 0], ["S", "3b", 0, 0, 0.5]], "relaxed_in": "r²SCAN", "starting_structure": "a calculated one from the Alexandria database"}, "values": {"sites": {"Sb": {"isomer_shift_mm_per_s": -0.43, "quadrupole_coupling_mm_per_s": 9.8, "Vzz_1e21_V_per_m2": -22.3, "asymmetry": 0, "Vzz_axis": "along c"}}}, "ground_state": {"method": "r²SCAN", "program": "dft", "energy_above_hull_meV_per_atom": 115, "magnetic_order": "none"}, "notes_on_the_results": {"notes": ["By Löwdin's projections, Sb's valence shell holds 1.85 s and 4.36 p electrons, of which the p orbital along the axis of Vzz holds 1.68 electrons, and the two across it 1.34 each on average. These counts move charge from anions to cations, so they compare only between sites with like neighbours, and to about 0.03 electron. In our tests such counts followed large changes of a gradient, but not always those of about 10%. In a few test crystals an s electron was worth about −19 mm/s of shift, and a p electron +1."]}, "run_times": {"this_property": ["r²SCAN single point with electric field gradients, 2 runs (4 atoms): 10 s (5,324 k-points) and 13 s (13,500 k-points) on 16 vCPUs.", "r²SCAN single point (4 atoms, 2,916 k-points): 18 s on 4 vCPUs (AMD EPYC).", "Together these used 7.3 vCPU-minutes."]}}